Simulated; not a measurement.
{"formula": "Sr3CaRh", "space_group": "Ima2", "property": "relaxed structure and formation energy", "method": {"name": "r²SCAN", "program": "dft", "known_error": "On alloys and other crystals with few anions or none in our tests, it missed measured formation enthalpies by 0.05 eV per atom and volumes by 1.5% on average. Its competing phases and elements may have used any of our builds. Put on one zero, their energies agreed within 0.13 meV per atom in nine of ten, but about one magnetic run in fifty ended in another state."}, "notes": ["The hull is built from a list of measured and predicted phases of these elements, in the same method. Most of those were relaxed by a learned potential and then loosely by DFT, which in a few left the potential's cell as it was.", "In our tests the cohesive energies of 22 transition metals missed by 0.4 eV per atom on average, and a compound carries its elements' errors in proportion.", "The states at the Fermi level are averaged over about 0.1 eV.", "A label such as Sr1 counts that element's sites, in the structure's order.", "The formation energy is relative to fcc Sr (ferromagnetic in r²SCAN, unlike the real metal; the moments lower that metal by about 8 meV per Sr atom), fcc Ca and fcc Rh."], "structure": {"cell": {"a": 9.663, "b": 8.873, "c": 9.355}, "sites": [["Sr", "4b", 0.25, 0.0584, 0], ["Sr", "8c", 0.0484, 0.6979, 0.1983], ["Ca", "4b", 0.25, 0.061, 0.4059], ["Rh", "4b", 0.25, 0.1355, 0.6963]], "relaxed_in": "r²SCAN", "before_relaxation": {"source": "a calculated one from the Alexandria database", "space_group": "C2", "cell": {"a": 13.086, "b": 9.364, "c": 8.809, "beta": 132.3}, "sites": [["Sr", "4c", 0.0501, 0, 0.2488], ["Sr", "4c", 0.0496, 0.4959, 0.3503], ["Sr", "4c", 0.2484, 0.6952, 0.1925], ["Ca", "4c", 0.2472, 0.7929, 0.8076], ["Rh", "4c", 0.2498, 0.0007, 0.1149]]}}, "values": {"formation_energy_eV_per_atom": -0.177, "energy_above_hull_meV_per_atom": 31, "cohesive_energy_eV_per_atom": 2.76, "band_gap_eV": 0.0, "states_at_fermi_level_per_eV_per_atom": 0.58, "unenhanced_sommerfeld_coefficient_mJ_per_K2_per_mol_of_atoms": 1.37, "density_g_per_cm3": 3.36, "volume_Å3_per_atom": 40.11, "magnetic_order": "none", "dimensions_of_bonding": 3, "is_polar": true, "nearest_neighbours_Å": {"Ca–Rh": 2.8, "Sr–Rh": 2.92}, "neighbours": {"Sr1": "2 Rh at 2.92 and 3.28 Å and 2 Ca at 3.49 and 3.80 Å", "Sr2": "2 Rh at 2.94 and 3.54 Å and 1 Sr at 3.63 Å", "Ca": "2 Rh at 2.80 and 3.33 Å and 2 Sr at 3.49 and 3.80 Å", "Rh": "2 Ca at 2.80 and 3.33 Å and 6 Sr at 2.92 to 3.54 Å"}, "lowest_mixture_of_other_formulas": [{"formula": "Sr6Rh", "space_group": "Pnma", "share_of_atoms": 0.7, "formation_energy_eV_per_atom": -0.149, "structure_is_from": "Alexandria"}, {"formula": "Ca5Rh2", "space_group": "C2/c", "share_of_atoms": 0.263, "formation_energy_eV_per_atom": -0.333, "structure_is_from": "Alexandria"}, {"formula": "CaRh2", "space_group": "P6_3/mmc", "share_of_atoms": 0.037, "formation_energy_eV_per_atom": -0.448, "structure_is_by_analogy": true}], "energy_above_that_mixture_meV_per_atom": 31}, "notes_on_the_results": {"notes": ["DFT reaches this structure both by itself and after a learned potential has taken the relaxation's first steps. No distortion of lower symmetry was looked for, except any that an order of spins or orbitals brings, so the crystal may be unstable against one.", "The crystal's relaxation began in space group C2 with 10 atoms in the primitive cell, and ended within 0.03 Å of the higher symmetry of space group Ima2.", "Another structure of this formula, one from Alexandria in space group C2/m, lies 3 meV per atom below the crystal, which counts as a tie, and has nearly the same volume.", "No moments survive from a start with parallel spins."]}, "run_times": {"relaxation_and_ground_state": ["The learned potential PET-MAD, first guess at the structure, which DFT may not use (10 atoms): 19 s on 4 vCPUs (AMD EPYC).", "r²SCAN single point, 3 runs (10 atoms): from 23 s (105 k-points, light settings) to 2.2 min (3×3×3 k-mesh, spin-polarised) on 4 vCPUs (Intel Xeon), summing to 3.9 min.", "r²SCAN single point (10 atoms, 105 k-points, spin-polarised, light settings): 14 s on 16 vCPUs (AMD EPYC).", "r²SCAN relaxation, 3 runs (10 atoms): from 8 s (36 k-points, 4 steps) to 38 s (6×6×6 k-mesh, 3 steps) on 16 vCPUs, summing to 64 s.", "r²SCAN single point with band energies (10 atoms, 108 k-points, bands at 171 k-points): 39 s on 16 vCPUs (Intel Xeon).", "Together these used 48 vCPU-minutes."]}}